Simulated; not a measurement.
{"material": "V₃Si on InP(110)", "family": "semiconductors under one contact", "design": {"semiconductor": "InP", "face": "(110)", "contact": "V3Si"}, "name": "V₃Si on InP(110)", "semiconductor": "InP", "semiconductor_face": "(110)", "contact": "V3Si", "contact_structure": "A15", "contact_space_group": "Pm-3n", "spin": "none, so any magnetic order is left out", "terminating_element": null, "segregated_element": null, "method": "Periodic cells of alternating semiconductor and contact, each with two interfaces and its own orientation of the contact, which takes the strain. The learned potential PET-MAD chose each cell's endings and arrangement. Our DFT code then relaxed all but the semiconductor's middle in r²SCAN (PAW, 480 eV). A barrier joins r²SCAN's Fermi level to the bulk's HSE06 band edges through the electrostatic potential in that middle, with spin–orbit coupling in the valence edge. It and the interface energy are means of the cell's two interfaces. The interface energy is against the bulk semiconductor and the strained contact, whose strain energy is the learned potential's, at the chemical potentials given, which are in the middle of any range that is left free, and against the pure element for any added atoms. That with no reservoir has each cell at the potentials that favour it least, of those that the two crystals allow. A relaxation has settled once its forces are under 0.12 eV/Å and the next step promises under 0.03 eV, or once they are under 0.35 eV/Å and two steps have gained under 0.03 eV.", "check_against_measurements": {"summary": "The calculated electron barriers were compared with 84 published values, for cleanly laid metals and a few silicides on 16 semiconductors, and their difference between two semiconductors under one contact was 0.42 eV off (root mean square), or 0.38 eV without two partly finished cases. Diamond, SiC, GaN and ZnO were then set aside, as their barriers had been 0.6 to 1.2 eV off in separate checks of changing the contact, and on the other eleven it was 0.30 eV off, against 0.58 eV for predicting none, with barriers that were 0.16 eV too low on average, and nearly 0.4 eV on ZnS, ZnTe and CdTe. The difference between two contacts on one III–V crystal was worse than predicting none, and so was that between two nitrides or other such compounds on Si or Ge. On Ge, counting a later comparison, six of the seven contacts that were calculated under 0.35 eV measure 0.49 to 0.60. The ordered alloys, InAs, GaSb, AlSb, AlP, BP, BAs, BeTe, CdSe, the polar faces of CdS, compound contacts on any of these but Si and Ge, hole barriers, interface energies and the effect of changing the face are unchecked.", "properties": {"electron barrier": {"bar": "missed, with an error in a change of 0.42 eV, against a bar of 0.40 and 1.50 for predicting no change, once two partly finished cases are counted", "least_change_taken_as_resolved": "0.45 eV"}}, "failed": {"a barrier's change between two contacts on one III–V crystal": "an error in a change of 0.22 eV, against a bar of 0.40 and 0.17 for predicting no change", "a barrier's change between two nitrides or other such compounds on Si or Ge": "an error in a change of 0.36 eV, against a bar of 0.40 and 0.26 for predicting no change"}}, "notes": ["with one cell, the barrier is that of the arrangement found, and another search could give a different one", "every interface is clean and at 0 K; the search lets the outer 3 to 4 Å of each crystal mix, which for a reactive metal can take up most or all of the contact, as that may be only 11 Å thick", "the search is short and can miss the lowest arrangement, and the barriers have no image lowering or band bending", "the k-mesh is shifted to leave out the zone's centre, so states at a band's very edge aren't sampled; a negative barrier means that the Fermi level lies in the band, and its size is rough", "VASP supplied the band edges' small steps from the k-mesh to the true extrema, and the spin–orbit shift"], "caution": "Some of these results are doubtful; see the notes after them.", "electron_barrier_eV": 0.38, "hole_barrier_eV": 0.95, "hse06_band_gap_eV": 1.34, "interface_energy_J_per_m2": 0.42, "interface_energy_with_no_reservoir_J_per_m2": 1.06, "values_are": "means over the cells", "cells_without_a_result": 0, "barrier_standard_error_eV": 0.25, "barrier_standard_error_is": "from the difference between a cell's two interfaces", "chemical_potentials_against_the_elements_eV": {"In": -0.38, "P": -0.38, "V": -0.34, "Si": -1.01}, "cells": [{"contact_face": "(110)", "contact_strains_percent": [3.0, 3.0], "area_angstrom2": 98.6, "formula": "In48P53Si18V72", "electron_barrier_eV": 0.38, "hole_barrier_eV": 0.95, "interface_energy_J_per_m2": 0.42, "rough_electron_barriers_at_the_semiconductors_upper_and_lower_faces_from_the_field_in_its_middle_eV": [0.64, 0.13], "k_mesh": [4, 2, 1], "largest_force_eV_per_angstrom": 0.051, "relaxation_settled": true, "thickest_mixed_layer_angstrom": 1.3, "contact_atoms": 90, "contact_atoms_over_3.6_angstrom_from_the_semiconductors": 52, "structure_from_the_learned_potential": {"lattice_angstrom": [[8.349, 0.0, 0.0], [0.0, 11.807, 0.0], [-2.273, 2.349, 37.252]], "species": ["V", "V", "V", "V", "V", "V", "Si", "Si", "Si", "Si", "Si", "Si", "V", "V", "V", "V", "V", "V", "V", "V", "V", "V", "V", "V", "V", "V", "P", "V", "V", "V", "V", "P", "P", "P", "P", "P", "P", "In", "P", "In", "P", "In", "In", "P", "In", "In", "In", "In", "P", "P", "P", "In", "In", "In", "In", "P", "P", "P", "P", "In", "In", "In", "In", "P", "P", "P", "P", "In", "In", "In", "In", "P", "P", "P", "P", "In", "In", "In", "In", "P", "P", "P", "P", "In", "In", "In", "In", "P", "P", "P", "P", "In", "In", "In", "In", "P", "P", "P", "P", "P", "P", "In", "In", "In", "P", "In", "P", "In", "In", "P", "P", "P", "In", "P", "In", "P", "In", "In", "In", "In", "P", "In", "In", "In", "V", "P", "P", "In", "P", "P", "P", "P", "V", "V", "V", "V", "V", "V", "V", "V", "V", "V", "V", "V", "V", "V", "V", "V", "V", "Si", "Si", "Si", "Si", "Si", "Si", "V", "V", "V", "V", "V", "V", "V", "V", "V", "V", "V", "V", "V", "V", "V", "V", "V", "V", "Si", "Si", "Si", "Si", "Si", "Si", "V", "V", "V", "V", "V", "V", "V", "V", "V", "V", "V", "V"], "cartesian_positions_angstrom": [[7.409, 11.164, -14.81], [1.843, 10.106, -14.739], [1.88, 7.187, -14.704], [4.57, 6.194, -14.664], [7.413, 2.301, -14.677], [4.561, 3.25, -14.626], [8.103, 8.621, -14.019], [1.158, 0.755, -13.957], [5.33, 0.813, -13.957], [6.667, 4.76, -13.907], [3.922, 8.649, -13.887], [2.559, 4.734, -13.768], [5.965, 10.094, -13.294], [0.378, 6.157, -13.239], [6.077, 7.266, -13.247], [3.37, 11.129, -13.178], [0.433, 3.413, -13.09], [3.12, 2.176, -12.939], [0.316, 10.576, -12.563], [6.001, 2.777, -12.472], [1.843, 8.672, -12.345], [7.478, 0.869, -12.32], [4.679, 4.774, -12.098], [3.256, 6.759, -12.074], [4.895, 0.36, -11.483], [7.536, 8.372, -11.473], [1.154, 1.965, -11.416], [7.288, 5.32, -11.416], [4.708, 9.197, -11.398], [1.806, 4.469, -11.236], [2.15, 11.658, -11.216], [6.694, 10.693, -11.192], [0.939, 6.746, -11.103], [5.563, 6.92, -11.003], [4.209, 2.633, -10.906], [0.938, 9.788, -10.41], [3.665, 5.311, -9.995], [6.807, 2.33, -9.826], [3.895, 10.889, -9.745], [2.895, 8.28, -9.551], [8.268, 4.441, -9.454], [2.177, 2.864, -9.083], [7.1, 9.429, -8.816], [6.16, 1.584, -7.385], [4.223, 5.892, -7.38], [8.068, 11.692, -7.345], [4.168, 11.782, -7.336], [8.346, 5.888, -7.331], [6.31, 7.424, -7.315], [2.116, 7.365, -7.294], [1.948, 1.295, -7.186], [2.087, 2.952, -5.218], [2.087, 8.855, -5.218], [6.262, 2.952, -5.218], [6.262, 8.855, -5.218], [0.0, 10.331, -5.218], [0.0, 4.428, -5.218], [4.174, 10.331, -5.218], [4.174, 4.428, -5.218], [4.174, 5.904, -3.131], [4.174, 0.0, -3.131], [0.0, 5.904, -3.131], [0.0, 0.0, -3.131], [2.087, 1.476, -3.131], [2.087, 7.38, -3.131], [6.262, 1.476, -3.131], [6.262, 7.38, -3.131], [6.262, 8.855, -1.044], [6.262, 2.952, -1.044], [2.087, 8.855, -1.044], [2.087, 2.952, -1.044], [4.174, 4.428, -1.044], [4.174, 10.331, -1.044], [0.0, 4.428, -1.044], [0.0, 10.331, -1.044], [0.0, 0.0, 1.044], [0.0, 5.904, 1.044], [4.174, 0.0, 1.044], [4.174, 5.904, 1.044], [6.262, 7.38, 1.044], [6.262, 1.476, 1.044], [2.087, 7.38, 1.044], [2.087, 1.476, 1.044], [2.087, 2.952, 3.131], [2.087, 8.855, 3.131], [6.262, 2.952, 3.131], [6.262, 8.855, 3.131], [0.0, 10.331, 3.131], [0.0, 4.428, 3.131], [4.174, 10.331, 3.131], [4.174, 4.428, 3.131], [4.174, 5.904, 5.218], [4.174, 0.0, 5.218], [0.0, 5.904, 5.218], [0.0, 0.0, 5.218], [2.087, 1.476, 5.218], [2.087, 7.38, 5.218], [6.262, 1.476, 5.218], [6.262, 7.38, 5.218], [8.345, 4.313, 7.145], [4.15, 4.369, 7.25], [2.104, 8.943, 7.264], [6.23, 2.924, 7.267], [6.234, 8.891, 7.356], [-0.001, 10.364, 7.358], [2.08, 2.846, 7.416], [4.164, 10.407, 7.409], [8.338, 5.934, 9.044], [4.318, 5.938, 9.21], [2.133, 7.306, 9.213], [6.177, 1.353, 9.245], [6.327, 7.479, 9.519], [0.048, 11.681, 9.594], [2.059, 1.483, 9.617], [4.058, 11.66, 9.739], [0.052, 4.324, 10.986], [6.24, 3.002, 11.098], [6.432, 10.883, 11.558], [1.649, 8.061, 11.613], [4.043, 4.887, 11.82], [1.718, 10.626, 11.858], [1.925, 2.717, 11.986], [5.01, 8.107, 12.082], [7.76, 6.171, 12.532], [3.846, 10.752, 12.714], [4.268, 0.983, 13.856], [0.335, 0.927, 13.871], [6.654, 2.726, 13.907], [7.35, 9.154, 13.968], [5.607, 5.293, 13.992], [3.014, 8.996, 14.058], [1.639, 5.193, 14.071], [1.095, 10.517, 14.244], [3.682, 6.661, 14.286], [3.46, 3.572, 14.295], [6.402, 11.395, 14.338], [0.894, 7.545, 14.353], [6.528, 7.149, 15.225], [0.957, 3.122, 15.216], [5.157, 9.076, 15.217], [2.293, 1.146, 15.293], [7.878, 5.133, 15.317], [3.691, 10.974, 15.354], [5.124, 1.663, 16.017], [7.808, 0.632, 16.044], [5.011, 4.55, 16.088], [7.954, 9.602, 16.164], [2.408, 5.662, 16.181], [2.252, 8.519, 16.19], [4.44, 7.088, 16.824], [3.003, 3.134, 16.829], [5.809, 11.016, 16.836], [0.228, 7.083, 16.879], [1.609, 11.017, 16.868], [7.197, 3.146, 16.865], [6.504, 5.601, 17.617], [0.932, 1.677, 17.598], [3.718, 0.702, 17.601], [6.484, 8.542, 17.633], [0.904, 4.607, 17.652], [3.748, 9.532, 17.672], [6.501, 1.183, 18.437], [0.938, 9.043, 18.51], [3.721, 5.112, 18.494], [7.886, 11.016, 18.481], [2.335, 7.075, 18.52], [5.103, 3.157, 18.451], [7.911, 3.665, 19.33], [2.329, 11.509, 19.317], [5.116, 7.573, 19.318], [2.31, 2.66, 19.305], [5.093, 10.512, 19.302], [7.888, 6.574, 19.341], [4.403, 1.183, 20.042], [7.202, 9.037, 20.097], [1.63, 5.119, 20.134], [0.245, 1.187, 20.067], [3.006, 9.032, 20.115], [5.815, 5.125, 20.1], [6.49, 2.644, 20.834], [0.917, 10.526, 20.88], [3.706, 6.572, 20.896], [6.523, 11.529, 20.814], [0.944, 7.566, 20.946], [3.734, 3.662, 20.858], [3.705, 11.02, 21.653], [6.533, 7.074, 21.73], [0.943, 3.154, 21.716], [5.103, 9.03, 21.668], [7.902, 5.132, 21.787], [2.328, 1.193, 21.669]]}, "structure_relaxed_in_r2scan": {"lattice_angstrom": [[8.349, 0.0, 0.0], [0.0, 11.807, 0.0], [-2.269, 2.355, 37.235]], "species": ["V", "V", "V", "V", "V", "V", "Si", "Si", "Si", "Si", "Si", "Si", "V", "V", "V", "V", "V", "V", "V", "V", "V", "V", "V", "V", "V", "V", "P", "V", "V", "V", "V", "P", "P", "P", "P", "P", "P", "In", "P", "In", "P", "In", "In", "P", "In", "In", "In", "In", "P", "P", "P", "In", "In", "In", "In", "P", "P", "P", "P", "In", "In", "In", "In", "P", "P", "P", "P", "In", "In", "In", "In", "P", "P", "P", "P", "In", "In", "In", "In", "P", "P", "P", "P", "In", "In", "In", "In", "P", "P", "P", "P", "In", "In", "In", "In", "P", "P", "P", "P", "P", "P", "In", "In", "In", "P", "In", "P", "In", "In", "P", "P", "P", "In", "P", "In", "P", "In", "In", "In", "In", "P", "In", "In", "In", "V", "P", "P", "In", "P", "P", "P", "P", "V", "V", "V", "V", "V", "V", "V", "V", "V", "V", "V", "V", "V", "V", "V", "V", "V", "Si", "Si", "Si", "Si", "Si", "Si", "V", "V", "V", "V", "V", "V", "V", "V", "V", "V", "V", "V", "V", "V", "V", "V", "V", "V", "Si", "Si", "Si", "Si", "Si", "Si", "V", "V", "V", "V", "V", "V", "V", "V", "V", "V", "V", "V"], "cartesian_positions_angstrom": [[7.419, 11.159, -14.777], [1.83, 10.076, -14.733], [1.864, 7.202, -14.707], [4.548, 6.178, -14.657], [7.374, 2.282, -14.661], [4.566, 3.249, -14.62], [8.094, 8.623, -14.022], [1.152, 0.732, -13.982], [5.29, 0.784, -13.956], [6.672, 4.782, -13.944], [3.916, 8.64, -13.914], [2.533, 4.731, -13.796], [5.984, 10.068, -13.287], [0.379, 6.174, -13.209], [6.063, 7.276, -13.24], [3.337, 11.095, -13.146], [0.399, 3.416, -13.106], [3.113, 2.173, -12.965], [0.318, 10.594, -12.52], [5.975, 2.784, -12.504], [1.823, 8.648, -12.352], [7.429, 0.851, -12.319], [4.676, 4.786, -12.165], [3.26, 6.739, -12.125], [4.84, 0.348, -11.438], [7.521, 8.331, -11.477], [1.117, 1.946, -11.475], [7.288, 5.292, -11.418], [4.69, 9.185, -11.408], [1.786, 4.399, -11.234], [2.153, 11.687, -11.195], [6.674, 10.678, -11.176], [0.932, 6.722, -11.064], [5.562, 6.899, -10.997], [4.15, 2.661, -10.93], [0.903, 9.736, -10.394], [3.618, 5.306, -10.036], [6.712, 2.336, -9.823], [3.868, 10.866, -9.701], [2.892, 8.229, -9.587], [8.268, 4.36, -9.423], [2.083, 2.795, -9.099], [7.068, 9.485, -8.775], [6.146, 1.596, -7.382], [4.226, 5.894, -7.393], [8.071, 11.722, -7.332], [4.174, 11.782, -7.326], [8.356, 5.886, -7.35], [6.318, 7.439, -7.352], [2.132, 7.37, -7.318], [1.958, 1.287, -7.163], [2.087, 2.952, -5.218], [2.087, 8.855, -5.218], [6.262, 2.952, -5.218], [6.262, 8.855, -5.218], [0.0, 10.331, -5.218], [0.0, 4.428, -5.218], [4.174, 10.331, -5.218], [4.174, 4.428, -5.218], [4.174, 5.904, -3.131], [4.174, 0.0, -3.131], [0.0, 5.904, -3.131], [0.0, 0.0, -3.131], [2.087, 1.476, -3.131], [2.087, 7.38, -3.131], [6.262, 1.476, -3.131], [6.262, 7.38, -3.131], [6.262, 8.855, -1.044], [6.262, 2.952, -1.044], [2.087, 8.855, -1.044], [2.087, 2.952, -1.044], [4.174, 4.428, -1.044], [4.174, 10.331, -1.044], [0.0, 4.428, -1.044], [0.0, 10.331, -1.044], [0.0, 0.0, 1.044], [0.0, 5.904, 1.044], [4.174, 0.0, 1.044], [4.174, 5.904, 1.044], [6.262, 7.38, 1.044], [6.262, 1.476, 1.044], [2.087, 7.38, 1.044], [2.087, 1.476, 1.044], [2.087, 2.952, 3.131], [2.087, 8.855, 3.131], [6.262, 2.952, 3.131], [6.262, 8.855, 3.131], [0.0, 10.331, 3.131], [0.0, 4.428, 3.131], [4.174, 10.331, 3.131], [4.174, 4.428, 3.131], [4.174, 5.904, 5.218], [4.174, 0.0, 5.218], [0.0, 5.904, 5.218], [0.0, 0.0, 5.218], [2.087, 1.476, 5.218], [2.087, 7.38, 5.218], [6.262, 1.476, 5.218], [6.262, 7.38, 5.218], [8.327, 4.312, 7.146], [4.135, 4.378, 7.247], [2.108, 8.939, 7.264], [6.206, 2.927, 7.275], [6.241, 8.88, 7.377], [-0.004, 10.361, 7.347], [2.069, 2.858, 7.406], [4.173, 10.402, 7.411], [8.371, 5.919, 9.054], [4.323, 5.92, 9.231], [2.148, 7.309, 9.227], [6.167, 1.367, 9.267], [6.348, 7.453, 9.562], [0.028, 11.69, 9.579], [2.051, 1.48, 9.588], [4.041, 11.655, 9.749], [0.113, 4.276, 10.974], [6.302, 2.95, 11.187], [6.457, 10.856, 11.537], [1.704, 8.092, 11.616], [4.027, 4.854, 11.818], [1.762, 10.663, 11.874], [1.954, 2.648, 11.994], [4.981, 8.155, 12.038], [7.854, 6.118, 12.52], [3.896, 10.784, 12.72], [4.233, 1.015, 13.89], [0.344, 0.948, 13.866], [6.648, 2.71, 14.007], [7.36, 9.18, 13.95], [5.623, 5.275, 13.965], [3.019, 9.022, 14.061], [1.691, 5.219, 14.057], [1.08, 10.541, 14.251], [3.702, 6.695, 14.235], [3.459, 3.542, 14.31], [6.396, 11.416, 14.333], [0.896, 7.555, 14.334], [6.548, 7.146, 15.197], [0.98, 3.156, 15.199], [5.145, 9.084, 15.243], [2.285, 1.152, 15.353], [7.905, 5.133, 15.305], [3.692, 10.997, 15.383], [5.101, 1.662, 16.06], [7.837, 0.598, 16.073], [5.004, 4.567, 16.08], [7.942, 9.585, 16.153], [2.413, 5.642, 16.177], [2.258, 8.543, 16.191], [4.434, 7.092, 16.845], [2.998, 3.146, 16.869], [5.816, 11.017, 16.866], [0.246, 7.085, 16.896], [1.6, 11.0, 16.899], [7.199, 3.155, 16.909], [6.523, 5.618, 17.605], [0.93, 1.692, 17.611], [3.697, 0.695, 17.6], [6.488, 8.523, 17.629], [0.898, 4.615, 17.649], [3.754, 9.535, 17.666], [6.483, 1.195, 18.43], [0.95, 9.032, 18.509], [3.719, 5.108, 18.472], [7.882, 11.007, 18.474], [2.34, 7.073, 18.521], [5.097, 3.159, 18.453], [7.91, 3.654, 19.338], [2.324, 11.522, 19.342], [5.126, 7.575, 19.336], [2.303, 2.656, 19.324], [5.104, 10.51, 19.32], [7.896, 6.56, 19.355], [4.398, 1.188, 20.048], [7.208, 9.039, 20.083], [1.636, 5.116, 20.124], [0.228, 1.185, 20.06], [3.014, 9.034, 20.112], [5.818, 5.122, 20.093], [6.469, 2.65, 20.827], [0.926, 10.526, 20.846], [3.72, 6.57, 20.869], [6.5, 11.531, 20.802], [0.951, 7.566, 20.902], [3.729, 3.668, 20.848], [3.704, 11.022, 21.657], [6.521, 7.079, 21.704], [0.932, 3.149, 21.688], [5.117, 9.035, 21.656], [7.9, 5.12, 21.785], [2.3, 1.188, 21.673]]}}], "notes_on_the_results": {"notes": ["in cell 1 the two interfaces together are rich in the semiconductor's anions, as the search could choose among a face's endings and add atoms; a real contact with fewer to draw on could have another barrier", "the search could add or remove atoms at the chemical potentials given, as if from a reservoir, and the interface energy includes what that gained; had the two crystals been their only source, with pure elements left over, the same cells would give 1.06 J/m², or less if those elements reacted in turn"]}, "run_times": ["structure search with the learned potential PET-MAD (191 atoms): 1,015 s on 16 vCPUs (AMD EPYC).", "r²SCAN relaxation in our DFT code (191 atoms): 323 s on 16 vCPUs (AMD EPYC).", "r²SCAN single point in our DFT code (191 atoms): 673 s on 60 vCPUs (AMD EPYC)."]}